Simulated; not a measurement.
{"formula": "Ba2Rh3O8", "space_group": "C2/m", "property": "a calculation that gave no result", "of": {"calculation": "magnetocrystalline anisotropy", "settings": {"functional": "r2SCAN", "self-consistent": false}}, "method": {"name": "magnetocrystalline anisotropy, for the crystal as relaxed in r²SCAN", "program": "dft"}, "notes": ["The remaining notes are on the crystal's structure and ground state.", "r²SCAN can choose the wrong magnetic order, or give one to a crystal that really has none."], "caution": "The crystal's structure or ground state is in some doubt; see the notes after the results.", "structure": {"cell": {"a": 12.076, "b": 6.296, "c": 5.367, "beta": 109.91}, "sites": [["Ba", "4i", 0.2809, 0, 0.8238], ["Rh", "2a", 0, 0, 0], ["Rh", "4h", 0, 0.2542, 0.5], ["O", "4i", 0.0893, 0, 0.4026], ["O", "4i", 0.4019, 0, 0.52], ["O", "8j", 0.0894, 0.2164, 0.8808]], "relaxed_in": "r²SCAN", "starting_structure": "a calculated one from the Alexandria database"}, "ground_state": {"method": "r²SCAN", "program": "dft", "energy_above_hull_meV_per_atom": 40, "magnetic_order": "antiferromagnetic"}, "notes_on_the_results": {"notes": ["The anisotropy is not settled, since second variation couldn't be solved, and self-consistent runs alone aren't made for an order of so low a symmetry. The finest k-mesh has 60 points, with a smearing of 0.05 eV.", "The remaining notes are on the crystal's structure and ground state.", "In its magnetic order, a distortion strains the crystal by up to 1.9% and shifts atoms by up to 0.09 Å, which is averaged out in the structure that is given.", "Without a U, the gap in r²SCAN of a compound with moments on an open d shell can be several times too narrow.", "The ground state leaves out spin–orbit coupling, which is strong on Rh, and can change or remove the moments, and with them the order and any gap."]}, "run_times": {"this_calculation": ["r²SCAN single point with force-theorem magnetic anisotropy, stopped by an error (26 atoms, 60 k-points, spin-polarised): 78 s on 16 vCPUs (AMD EPYC).", "r²SCAN single point (26 atoms, 60 k-points, spin-polarised): 30 s on 16 vCPUs (AMD EPYC).", "pymatgen, Ewald sums of magnetic dipoles: 1 s on 4 vCPUs (Intel Xeon).", "Together these used 29 vCPU-minutes."]}}